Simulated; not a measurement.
{"formula": "HgCd(SCN)4", "space_group": "I-4", "property": "lattice thermal conductivity", "of": {"temperature_K": 600}, "method": {"name": "the phonons' Boltzmann equation with three-phonon, four-phonon and isotope scattering, and wave-like tunnelling between branches, on forces from r²SCAN", "program": "The DFT code, phono3py 4.13 and FourPhonon 1.3, with our own scripts for the force constants", "known_error": "In our tests near 300 K, some in PBEsol, crystals that were too anharmonic for this method or had imaginary modes came out at 0.3 to 4 times the measured value."}, "notes": ["The crystal is taken as perfectly ordered, and any mixing of its elements on one kind of site, as in a solid solution, would usually lower the conductivity, and greatly if their masses differ widely.", "Wavevectors q are in the reciprocal axes of the conventional cell. After ≡ comes the shortest equivalent one.", "The values leave out spin–orbit coupling.", "The remaining notes are on the crystal's structure and ground state.", "The gap in r²SCAN is typically 20 to 30% too narrow, by our tests."], "caution": "Some of these results are doubtful; see the notes after them.", "values": {"conductivity_W_per_m_K": null}, "structure": {"cell": {"a": 11.626, "c": 4.241}, "sites": [["Hg", "2a", 0, 0, 0], ["Cd", "2c", 0, 0.5, 0.25], ["C", "8g", 0.0826, 0.2635, 0.8651], ["N", "8g", 0.0509, 0.3489, 0.98], ["S", "8g", 0.1292, 0.1457, 0.6967]], "relaxed_in": "r²SCAN", "starting_structure": "a calculated one from the Materials Project"}, "ground_state": {"method": "r²SCAN", "program": "dft", "energy_above_hull_meV_per_atom": 306, "magnetic_order": "none"}, "notes_on_the_results": {"notes": ["The conductivity isn't settled, since at 600 K the calculated widths of its phonons are on average 80.0% of their frequencies, counting none as over 100%, and we trust this perturbation theory only up to 8%. Without four-phonon scattering, whose calculated rates are unsure once they are so high, the mean width would be 12.3%. The fitted force constants give no imaginary phonon.", "The solution itself came to 1.90 W/(m K), as a mean over directions. That and the figures below may be far off, and count as no values. In our tests, crystals that were too anharmonic mostly came out at 0.4 to 0.9 times their measured conductivities, but CuI at 4 times. The force constants were fitted to the forces in 100 randomly displaced supercells, with Born charges found by perturbation theory with r²SCAN.", "By direction, the solution came to 2.34 W/(m K) in the plane of a and b, and 1.03 along c.", "The heat capacity is 1.76 MJ/(m³ K). In displacements as large as classical thermal motion's, the cubic forces are 25% of the harmonic ones. The strongest bonds set that figure, which says little of a loosely held atom. Over all the modes, most of which carry little heat, the phonons' widths are on average 80.0% of their frequencies, and would be 12.3% without four-phonon scattering. Four-phonon collisions make 85% of the scattering of those that carry the heat.", "Half of the heat is carried by phonons below 23 cm⁻¹, and nine tenths below 52, in a spectrum that reaches 2204 and whose widest gap runs from 817 to 2168. Half is carried by free paths of over 0.50 nm, in modes that hold 0.72% of the heat capacity. Half is carried by phonons that are faster than 1.2 km/s, and half by those that live longer than 0.44 ps. These medians follow whichever modes still carry the heat, so more scattering can raise them. Those figures are of the mean over directions. In the worst one, half of the heat is carried by modes that hold 0.55% of the heat capacity, and the carriers' velocities have a median component that way of 0.82 km/s, and their lifetimes a median of 0.43 ps. In the best, those are 0.36%, 1.2 km/s and 0.45 ps.", "By frequency, in steps of 10 cm⁻¹ from zero, the shares of the heat are 12, 28, 21, 19, 8, 5, 1, 1, 0 and 0%, with 5% above 100. By branch, counted from the lowest at each wavevector, the first 6 carry 16, 24, 28, 14, 8 and 4%, and the other 36 together 7%.", "These are the 8 modes with the largest shares of the heat on this mesh of 550 wavevectors, each with its number of equivalent wavevectors, its frequency, speed and lifetime, and their joint share: branch 3 at q = (1/5, 0, 0), ×4, 16 cm⁻¹, 2.5 km/s, 1.6 ps, 7.8%; branch 1 at q = (1/5, 0, 0), ×4, 7 cm⁻¹, 1.4 km/s, 2.9 ps, 4.4%; branch 3 at q = (1/5, 0, 1/11), ×8, 20 cm⁻¹, 1.9 km/s, 0.67 ps, 3.9%; branch 2 at q = (1/5, 1/5, 0), ×4, 13 cm⁻¹, 1.5 km/s, 2.4 ps, 3.7%; branch 2 at q = (1/5, 0, 1/11), ×8, 12 cm⁻¹, 1.2 km/s, 1.6 ps, 3.4%; branch 2 at q = (1/5, 0, 0), ×4, 9 cm⁻¹, 1.2 km/s, 2.7 ps, 2.8%; branch 3 at q = (1/5, 1/5, 0), ×4, 20 cm⁻¹, 2.1 km/s, 0.85 ps, 2.6%; branch 3 at q = (1/5, 1/5, 1/11), ×8, 23 cm⁻¹, 1.9 km/s, 0.49 ps, 2.3%. The modes nearest Γ also stand for the longer waves that the mesh misses, so their shares, and those of the lowest frequencies, depend on the mesh. The four-phonon rates are sampled at random, so the lifetime and share of a mode that is scattered mostly that way can be far off.", "It would be 10% higher without four-phonon scattering, the same with one isotope of each element, and the same by relaxation times. Tunnelling between modes gives 99% of it, or 1.9 W/(m K), which is left out of the shares of the heat above. In grains of 100 nm, whose walls scatter every phonon, it is 1.90 W/(m K), or 100% as much. That includes 1.9 W/(m K) of tunnelling, which was calculated again with the walls' scattering added to the modes' widths. Of the heat in those grains, tunnelling aside, half is carried below 23 cm⁻¹ and nine tenths below 52, and the lowest three branches carry 68%. With tunnelling, the conductivity within such a grain is 2.34 W/(m K) along a, 2.34 along b and 1.03 along c. Tunnelling isn't calculated again for the mean values without four-phonon scattering and with one isotope of each element, but is held at 1.9 W/(m K).", "By the fitted force constants, the lowest optical mode at Γ is 27 cm⁻¹, moving the atoms mostly along c, with 53% of its kinetic energy on Hg and 27% on Cd; and the lowest mode of the waves that double the cell, at the zone-boundary point q = (0, 0, 1) ≡ (1, 0, 0), is 19 cm⁻¹, moving the atoms mostly along c, with 87% of its kinetic energy on Hg and 11% on S. Under 40 cm⁻¹ the fit can be off by tens of cm⁻¹, and can hide a weak instability. A mode can be low because its atoms are heavy, so these shares needn't show which atom is held most loosely.", "At 600 K its phonons are strongly damped. Heat then also shifts their frequencies, which is left out, and can change the value by a third or more. The widths and the four-phonon share may be too high, and the conductivity too low, since the crystal has stiff bonds, with phonons up to 2204 cm⁻¹, and where such bonds swing, as in a molecular ion, this method can overstate four-phonon scattering.", "A separate calculation of its harmonic spectrum, by frozen waves, found no imaginary mode at its own wavevectors."]}, "run_times": {"this_property": ["Drawing of randomly displaced supercells: 2 s on 4 vCPUs (Intel Xeon).", "r²SCAN single point, 90 runs: from 5 s (56 atoms, 4 k-points) to 18 s (70 atoms, 2×2×2 k-mesh) on 16 vCPUs, summing to 13 min.", "r²SCAN single point, 14 runs: from 13 s to 21 s (both of those: 70 atoms, 2 k-points) on 4 vCPUs, summing to 4.2 min.", "r²SCAN DFPT permittivity and Born charges with their ground state (14 atoms, 81 k-points, further k-points of its own for the field's response): 10 s on 16 vCPUs (AMD EPYC).", "phono3py and FourPhonon, phonon Boltzmann transport with three-phonon scattering and randomly sampled four-phonon processes, after a fit of force constants to given forces (14 atoms, 550 three-phonon q-points): 4.7 min on 16 vCPUs (Intel Xeon).", "Together these used 5.1 vCPU-hours."]}}